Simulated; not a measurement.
{"formula": "Al2SnOCl6", "space_group": "P2_1/c", "property": "electric field gradients and quadrupole couplings", "method": {"name": "r²SCAN+rVV10", "program": "dft", "known_error": "In our tests on 74 crystals, 83 quadrupole couplings of various elements lay typically 10% from the measured ones, and within 25% four times in five, though small ones can be far off."}, "notes": ["The gradients are for atoms at rest. Vzz is the tensor's principal value of largest size. A coupling is the size of eQVzz/h, for the isotope's tabulated quadrupole moment Q (Stone, IAEA, INDC(NDS)-0833, 2021). A site's number counts its element's sites in the structure's order.", "Spin–orbit coupling is left out, which can move the gradients at and beside Sn. In our tests it moved some heavy elements' by next to nothing, and Bi's in Bi₂Se₃ by over half.", "The remaining notes are on the crystal's structure and ground state.", "The gap of a halide in r²SCAN+rVV10 is typically 25 to 35% too narrow, by our tests.", "With spin–orbit coupling a gap in r²SCAN+rVV10 is usually too narrow, so it needn't be nearer the real one than the gap without."], "caution": "Some of these results are doubtful; see the notes after them.", "structure": {"cell": {"a": 9.337, "b": 12.003, "c": 12.432, "beta": 132.04}, "sites": [["Al", "4e", 0.0511, 0.0112, 0.1272], ["Al", "4e", 0.3649, 0.6163, 0.6313], ["Sn", "4e", 0.2279, 0.5219, 0.0191], ["O", "4e", 0.1415, 0.558, 0.5551], ["Cl", "4e", 0.0047, 0.1396, 0.4747], ["Cl", "4e", 0.0608, 0.0908, 0.8037], ["Cl", "4e", 0.2545, 0.1257, 0.2907], ["Cl", "4e", 0.3016, 0.7246, 0.47], ["Cl", "4e", 0.4398, 0.5161, 0.3192], ["Cl", "4e", 0.4953, 0.6869, 0.8358]], "relaxed_in": "r²SCAN+rVV10", "starting_structure": "a measured one from the Crystallography Open Database"}, "values": {"sites": {"Al1": {"Vzz_1e21_V_per_m2": 2.02, "asymmetry": 0.67, "isotope": "27Al", "quadrupole_coupling_size_MHz": 7.14, "highest_NQR_line_MHz": 1.99}, "Al2": {"Vzz_1e21_V_per_m2": 1.39, "asymmetry": 0.33, "isotope": "27Al", "quadrupole_coupling_size_MHz": 4.92, "highest_NQR_line_MHz": 1.44}, "Sn": {"Vzz_1e21_V_per_m2": -12.0, "asymmetry": 0.46}, "O": {"Vzz_1e21_V_per_m2": -4.65, "asymmetry": 0.01, "isotope": "17O", "quadrupole_coupling_size_MHz": 2.88, "highest_NQR_line_MHz": 0.864}, "Cl1": {"Vzz_1e21_V_per_m2": -10.3, "asymmetry": 0.58, "Vzz_axis": "at 90° to its shortest bond (to Sn)", "isotope": "35Cl", "quadrupole_coupling_size_MHz": 20.3, "highest_NQR_line_MHz": 10.7}, "Cl2": {"Vzz_1e21_V_per_m2": 10.1, "asymmetry": 0.48, "Vzz_axis": "towards a neighbouring Al", "isotope": "35Cl", "quadrupole_coupling_size_MHz": 20.0, "highest_NQR_line_MHz": 10.4}, "Cl3": {"Vzz_1e21_V_per_m2": 10.6, "asymmetry": 0.08, "Vzz_axis": "towards a neighbouring Al", "isotope": "35Cl", "quadrupole_coupling_size_MHz": 21.0, "highest_NQR_line_MHz": 10.5}, "Cl4": {"Vzz_1e21_V_per_m2": 10.5, "asymmetry": 0.46, "Vzz_axis": "towards a neighbouring Al", "isotope": "35Cl", "quadrupole_coupling_size_MHz": 20.8, "highest_NQR_line_MHz": 10.8}, "Cl5": {"Vzz_1e21_V_per_m2": -9.31, "asymmetry": 0.83, "Vzz_axis": "at 90° to its shortest bond (to Al)", "isotope": "35Cl", "quadrupole_coupling_size_MHz": 18.4, "highest_NQR_line_MHz": 10.2}, "Cl6": {"Vzz_1e21_V_per_m2": 9.64, "asymmetry": 0.43, "Vzz_axis": "towards a neighbouring Al", "isotope": "35Cl", "quadrupole_coupling_size_MHz": 19.0, "highest_NQR_line_MHz": 9.82}}}, "ground_state": {"method": "r²SCAN+rVV10", "program": "dft", "energy_above_hull_meV_per_atom": 12, "magnetic_order": "none"}, "notes_on_the_results": {"notes": ["By Löwdin's projections, Cl1's p orbital along the axis of Vzz holds 1.93 electrons, and the two across it 1.73 each on average; Cl3's p orbital along the axis of Vzz holds 1.70 electrons, and the two across it 1.88 each on average; Cl4's p orbital along the axis of Vzz holds 1.69 electrons, and the two across it 1.88 each on average. These counts move charge from anions to cations, so they compare only between sites with like neighbours, and to about 0.03 electron. In our tests such counts followed large changes of a gradient, but not always those of about 10%.", "Where the asymmetry is near 1, Vzz's sign and axis say little.", "The remaining notes are on the crystal's structure and ground state.", "The ground state's band edges weren't searched for again with spin–orbit coupling, so its gap with that may be too wide."]}, "run_times": {"this_property": ["r²SCAN+rVV10 single point with electric field gradients (40 atoms, 36 k-points): 27 s on 16 vCPUs (AMD EPYC).", "r²SCAN+rVV10 single point (40 atoms, 36 k-points): 42 s on 16 vCPUs (AMD EPYC).", "Together these used 18 vCPU-minutes."]}}